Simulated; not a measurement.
{"formula": "Ta4FeAs", "space_group": "P4/mcc", "property": "plasma frequency and Fermi velocity", "method": {"name": "r²SCAN", "program": "The DFT code and BoltzTraP2 26.3.1", "known_error": "In our tests on 28 metals, its plasma frequencies missed the measured ones by 13% in the median and were mostly too high, most of all in the magnets Fe and FeSn, at 1.7 and 2.6 times the measured."}, "notes": ["BoltzTraP2 interpolated the bands from 115 irreducible k-points. The sums over the Fermi surface are at 300 K, without spin–orbit coupling. The plasma frequency is Drude's, unscreened. All electrons are taken to have one mean free path λ, which isn't calculated. Correlations that make electrons heavier are left out.", "These are the figures of the magnetic order that is given, and can change much with that order.", "The remaining notes are on the crystal's structure and ground state.", "r²SCAN puts the magnetic metals Cr, Fe and Co too low in energy beside many of their compounds, so one that has been made can seem unstable, most of all where that element is among its competing phases."], "caution": "The crystal's structure or ground state is in some doubt; see the notes after the results.", "structure": {"cell": {"a": 6.152, "c": 5.155}, "sites": [["Ta", "8m", 0.1471, 0.3254, 0], ["Fe", "2a", 0, 0, 0.25], ["As", "2c", 0.5, 0.5, 0.25]], "relaxed_in": "r²SCAN", "starting_structure": "a calculated one, made by putting other elements into a structure from the Materials Project or the Crystallography Open Database and relaxing it with the learned potential PET-OMat"}, "values": {"plasma_frequency_eV": 2.09, "rms_fermi_velocity_1e5_m_per_s": 2.12, "resistivity_times_mean_free_path_1e-16_ohm_m2": 27.6, "lowest_plasma_frequency_eV": 1.8, "highest_plasma_frequency_eV": 2.57, "resistivity_times_mean_free_path_along_best_axis_1e-16_ohm_m2": 19.9, "resistivity_times_mean_free_path_along_worst_axis_1e-16_ohm_m2": 34.3, "spin_polarisation_of_current_percent": 5}, "ground_state": {"method": "r²SCAN", "program": "dft", "energy_above_hull_meV_per_atom": 79, "magnetic_order": "ferromagnetic", "kind_of_order_is_decided_in_this_method": false}, "notes_on_the_results": {"notes": ["The plasma frequency is 1.80 eV in the ab plane and 2.57 along c, with a root mean square of 2.09.", "The resistivity times λ is 34.3 × 10⁻¹⁶ Ω m² in the ab plane and 19.9 along c, with a harmonic mean of 27.6.", "The mean plasma frequency is 1.51 eV for the majority spin and 1.44 eV for the minority spin, which add in squares. In these sums the two spins have 0.27 and 0.33 states per eV and atom, with root-mean-square velocities of 2.28 and 1.98 × 10⁵ m/s. With one relaxation time, the current's spin polarisation is 5%, in favour of the majority spin.", "The remaining notes are on the crystal's structure and ground state.", "The magnetic order is undecided, since the lowest states are too close to rank with confidence. DFT often gives a metal weak moments that the real one lacks, so this one's may not be real.", "The moments vanish in a run with spin–orbit coupling, so the magnetic order that is given may exist only without it."]}, "run_times": {"this_property": ["r²SCAN single point with band energies, 3 runs (12 atoms, 432 k-points, spin-polarised): from 17 s (bands at 115 k-points) to 42 s (bands at 320 k-points) on 16 vCPUs (AMD EPYC), summing to 83 s.", "BoltzTraP2, band interpolation and Boltzmann transport, 2 runs (12 atoms, 14 bands): 4 s (48 irreducible k-points) and 5 s (115 irreducible k-points) on 4 vCPUs (AMD EPYC).", "Together these used 23 vCPU-minutes."]}}